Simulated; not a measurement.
{"title": "Solution and diffusion of He in amorphous Ti₄₂Si₈N₅₀", "host": "amorphous Ti₄₂Si₈N₅₀", "guest": "He", "method": "Plane-wave PAW DFT in VASP 6.6.1, as means over periodic cells of 100 to 120 atoms that learned potentials quenched. The learned potential PET-MAD-S 1.6 mapped the guest's sites and hops. r²SCAN chose among them, and relaxed the lowest site and the highest saddle. PBEsol and RPBE are single points on those structures, scaled to their own volumes of the host, and may themselves prefer others. The searches, relaxations and vibrations used 400 eV, the k-point (¼, ¼, ¼), Gaussian smearing of 0.15 eV and, for most elements, cheaper PAW files. The final single points used 500 eV, a shifted 2×2×2 mesh and smearing of 0.1 eV, extrapolated to none, with the files He_GW, N_GW_new, Si, Ti_sv. Atoms were moved without spin. r²SCAN's final run was repeated from starting moments for the glass alone, and for another structure if that or a rough test of its own gained over 0.01 eV. The lower counts, and the other methods have no spin. r²SCAN favours moments, so a few μB in a cell needn't mean that the real glass is magnetic. The potential's own forces on the glass alone were subtracted from it, and we added weak springs against the glass's rearrangements, which it puts too low. Sites and tops were ranked by DFT's single points, less the potential's estimate of their further relaxation, and it also chose the steps of DFT's relaxations. The highest saddle was converged on DFT's forces, has a negative curvature along its mode, and was relaxed to both sides. The energies of the other sites and tops are r²SCAN's single points at structures that the potential relaxed, and so are too high, and can lie over the converged saddle. The chain's neighbours and jumps are all the potential's, and its sample of places is spread evenly over the potential's ranking.", "lab_check": "This sort of case hasn't been checked against measurements. For H in metallic glasses, the same calculation mostly gave barriers that were too high, by 30 to 80%, and too low a D.", "known_errors": "Six cells with H, O or F were repeated in r²SCAN in four ways: on a 3×3×3 mesh, at 600 eV with more exact PAW files, relaxed on the final settings, and in a second program (our DFT code). The activation energy of diffusion moved by at most 0.08 eV or 6%, and the solution energy by at most 0.03 eV or 14% for H, and 0.11 eV or 3% for O and F. The search can err by more. A harder map, from another seed, changed neither energy in three cells with H. In six with O or F it left the solution energy alone, and changed the activation energy by −7 to +3%, or once by −13% through a fall of the glass's own. In three with Cl it moved the solution energy by −0.9 to +0.2 eV (up to 70%), and the activation energy by −8 to +39%. Relaxing four more sites in DFT gave a lower total energy in 2 of 12 cells with O or F, by 8 and 24% of the activation energy, perhaps through falls of the glass's own. No other guest had these tests. They came before a further search, with the guest in each host atom's place, which a cell names if it had it. Between the cells of one glass, the activation energy of diffusion has a standard deviation of about 15%. The solution energy's is 0.06 eV for H in alloys and 0.2 eV in nitrides and carbides (of a typical 0.4 eV), 0.2 to 0.3 eV for N, O and F (about 10%), 0.3 to 0.4 eV for B, C and Cl (35 to 50%), and 0.2, 0.45 and 0.7 eV for He, S and Ar (about 20%). Br's is 0.7 eV, as large as its typical value. A smaller difference between two hosts may be chance.", "the_host": {"cells": "3 periodic cells with no surface, chosen from four or five for a low energy and no strong Bragg peak, though so small a cell can be partly ordered or demixed. Learned potentials quenched them from the melt (NEP89, under 1 GPa, at about 100 and 400 K/ps; PET-MAD-S 1.6 at about 200 K/ps), with springs to keep hot anions from pairing. The learned PET-MAD-S 1.6 annealed each briefly and kept whichever of 560 or more local disturbances, swaps of unlike atoms among them, lowered it, and r²SCAN relaxed it to about zero stress, in our DFT code, which also gave its density and modulus. Such a glass can still settle further, and a deposited film can be more porous, less pure or crystalline.", "atoms_in_a_cell": {"N": 60, "Si": 10, "Ti": 50}, "density_g_cm3": 4.37, "rough_bulk_modulus_GPa": 180.0, "N_within_2.2_Å_of_a_Si_by_cell": [3.3, 2.3, 3.1]}, "definitions": "The guest is one added, neutral atom in a cell of fixed size. No atom is taken out, so a slow reaction with the film could end lower. Its solution energy is that of the lowest site found, over the glass and one atom's share of He gas, in the same method. The activation energy of permeation is that of the highest saddle on the lowest chain of hops found that repeats without end, in whichever direction is easiest, from the same zero, and can be negative. That of diffusion is the difference of the two. Both are for a dilute guest that has found the lowest site, with no pores, surfaces or other guests, and none of the three includes vibrations. A chain restores the glass once in each period, so any easier way that leaves it changed, as by trading places with its atoms, is missed. Sites at which the potential shows that the glass has had a fall of its own aren't used. Where DFT still finds that the glass's moves at the site or the saddle lower it without the guest, that energy counts from the lower glass. The guest's own damage can hide such a fall, and none is taken out of the total energies of the chain and the other places. Vibrations are the guest's own, harmonic, with the host held, and at the saddle the two highest count. All three can be real there, since the unstable mode also moves the host. A zero-point term is to be added to its energy. D can be off by several orders of magnitude, and by most when cold. It's the chain's mean squared jump times the quantum harmonic rate from the lowest site over the highest saddle, with no tunnelling, no other sites filled and no other saddles. Its mean over the cells is geometric. A partial volume comes from the rise in pressure and the host's rough bulk modulus, and so does the estimated change at a relaxed volume, which isn't included in any value. Neighbours are at most 15% farther than the nearest atom, or 28% once each distance is divided by the sum of the two covalent radii. atoms_near gives the x, y and z from the guest, in Å, of the atoms within 3.4 Å. Charges are Bader's.", "means_over_the_cells": {"solution_energy_eV": {"r²SCAN": 0.48, "PBEsol": 0.37, "RPBE": 0.58}, "activation_energy_of_permeation_eV": {"r²SCAN": 2.57, "PBEsol": 2.41, "RPBE": 2.69}, "activation_energy_of_diffusion_eV": {"r²SCAN": 2.1, "PBEsol": 2.03, "RPBE": 2.11}, "zero-point_terms_eV": {"r²SCAN": {"solution_energy": 0.05, "activation_energy_of_permeation": 0.08, "activation_energy_of_diffusion": 0.03}}, "log10_of_D_in_m²_per_s": {"25 °C": {"r²SCAN": -42.9, "PBEsol": -41.8, "RPBE": -43.1, "spread": 1.3}, "100 °C": {"r²SCAN": -35.7, "PBEsol": -34.8, "RPBE": -35.9, "spread": 1.0}, "400 °C": {"r²SCAN": -22.9, "PBEsol": -22.5, "RPBE": -23.0, "spread": 0.6}}, "log10_of_the_ideal_gas's_pressure_in_bar_that_half_fills_the_lowest_site": {"25 °C": {"r²SCAN": 14.0, "PBEsol": 12.2, "RPBE": 15.6, "spread": 3.4}, "100 °C": {"r²SCAN": 12.3, "PBEsol": 10.9, "RPBE": 13.6, "spread": 2.7}, "400 °C": {"r²SCAN": 9.2, "PBEsol": 8.4, "RPBE": 9.9, "spread": 1.5}}}, "methods_agree_on_the_sign_of": {"solution_energy": true, "activation_energy_of_permeation": true}, "methods'_spread_as_a_%_of_the_activation_energy_of_diffusion": 4, "by_cell": {"cell 1": {"search": "On the potential, 220 starts, 100 shakes of the lower sites and 136 rough paths gave sites at 44 places over 1 Å apart, and 39 saddles. No saddles were found to join 5 of the paths that were refined, which count by their highest points. In its further search for the lowest site, 1619 starts had the guest in a host atom's place, and that atom in a hole beside it.", "solution_energy_eV": {"r²SCAN": 0.48, "PBEsol": 0.43, "RPBE": 0.63}, "activation_energy_of_permeation_eV": {"r²SCAN": 2.85, "PBEsol": 2.77, "RPBE": 3.04}, "activation_energy_of_diffusion_eV": {"r²SCAN": 2.37, "PBEsol": 2.34, "RPBE": 2.41}, "r²SCAN": {"lowest_site": {"neighbours_Å": "N 2.40, N 2.48, N 2.53, N 2.60, N 2.65, Ti 2.66, Ti 2.89, Ti 3.03, Ti 3.18, Ti 3.19, Ti 3.20, Ti 3.26", "charge_e": -0.05, "cell's_moment_μB": {"with_the_guest": 0.0, "glass_alone": 0.0}, "wavenumbers_per_cm": "190, 322, 459", "partial_volume_Å³": 0.9, "estimated_change_at_a_relaxed_volume_eV": 0.0, "host's_largest_move_Å": "N 0.12", "without_the_guest": "the glass relaxes back", "atoms_near": "N 0.88 1.09 1.95; N -0.03 -2.37 -0.75; N -2.01 0.19 -1.53; N -0.60 2.52 0.20; N 1.11 1.39 -1.97; Ti -1.31 1.40 1.84; Ti -1.54 -1.64 -1.82; Si 2.45 0.45 -1.51; N 0.72 -2.12 1.99; Ti 1.81 -2.42 0.24; N 2.40 -1.28 -1.39; Ti -0.52 0.91 -3.01; Ti -1.04 -2.89 0.84; Ti -2.22 2.13 -0.87; Si 2.62 1.07 1.61; Ti 0.96 -0.56 3.07; N 3.25 0.71 0.05"}, "highest_saddle": {"neighbours_Å": "Ti 1.80, N 1.97, Ti 2.07, Ti 2.11", "charge_e": -0.08, "cell's_moment_μB": {"with_the_guest": 0.0, "glass_alone": 0.0}, "wavenumbers_per_cm": "123i, 686, 982", "partial_volume_Å³": 3.2, "estimated_change_at_a_relaxed_volume_eV": -0.01, "host's_largest_move_Å": "N 0.50", "without_the_guest": "the glass relaxes back", "atoms_near": "Ti 0.07 1.51 -0.96; N -0.21 -1.68 1.00; Ti 0.08 -1.75 -1.10; Ti -0.15 0.12 2.11; N -1.04 1.59 0.96; N 0.59 -0.07 -2.09; N 1.88 1.23 0.06; Ti 2.52 -0.19 -1.19; N 2.07 -2.03 -0.35; Ti -2.79 0.92 -0.23; N -1.77 1.53 -1.80; Ti 1.65 -2.06 1.78; N -3.02 -0.96 -0.66; N 1.64 -0.23 2.84"}, "total_energies_over_the_lowest_site's_on_the_searches'_settings_eV": {"an_even_sample_of_the_places": [["5 N, 6 Ti", 0.23], ["2 Ti", 1.09], ["1 N, 1 Ti", 1.64], ["2 N, 2 Ti", 1.84], ["2 N, 2 Ti", 1.82], ["1 N, 4 Ti", 2.43], ["1 N, 1 Ti", 2.51], ["2 Ti", 2.91], ["1 N, 2 Ti", 2.9], ["2 Ti", 3.79]], "one_period_of_the_chain": [{"from": "2 N, 3 Ti", "site_eV": 2.39, "jump_Å": 1.6, "through": "1 N, 3 Ti", "converged_saddle_eV": 2.37}, {"from": "2 N, 3 Ti", "site_eV": 1.53, "jump_Å": 3.3, "through": "1 N, 1 Ti", "rough_path's_top_eV": 2.2}, {"from": "3 Ti", "site_eV": 2.04, "jump_Å": 3.0, "through": "2 N, 2 Ti", "top_eV": 2.05}, {"from": "5 N, 6 Ti", "site_eV": 0.23, "jump_Å": 3.6, "through": "4 N, 1 Si, 4 Ti", "top_eV": 0.8}, {"from": "6 N, 2 Si, 6 Ti", "site_eV": 0.02, "jump_Å": 4.0, "through": "1 Ti", "top_eV": 1.53}, {"from": "2 Ti", "site_eV": 1.06, "jump_Å": 3.6, "through": "2 N, 1 Ti", "top_eV": 2.49}, {"from": "5 N, 1 Si, 4 Ti", "site_eV": 0.59, "jump_Å": 3.6, "through": "4 N, 3 Ti", "rough_path's_top_eV": 2.33}, {"from": "6 N, 3 Ti", "site_eV": 2.15, "jump_Å": 0.2, "through": "6 N, 3 Ti", "top_eV": 2.27}, {"from": "4 N, 2 Ti", "site_eV": 1.14, "jump_Å": 0.1, "saddle": "none on the potential"}, {"from": "5 N, 3 Ti", "site_eV": 0.98, "jump_Å": 0.9, "through": "4 N, 3 Ti", "top_eV": 0.98}, {"from": "3 Ti", "site_eV": 0.99, "jump_Å": 3.2, "through": "2 N, 3 Ti", "top_eV": 2.47}, {"from": "2 N, 4 Ti", "site_eV": 1.96, "jump_Å": 2.5, "through": "4 N, 4 Ti", "top_eV": 2.4}]}}}, "cell 2": {"search": "On the potential, 220 starts, 100 shakes of the lower sites and 183 rough paths gave sites at 44 places over 1 Å apart, and 26 saddles. No saddles were found to join 7 of the paths that were refined, which count by their highest points. In its further search for the lowest site, 1561 starts had the guest in a host atom's place, and that atom in a hole beside it.", "solution_energy_eV": {"r²SCAN": 0.47, "PBEsol": 0.26, "RPBE": 0.48}, "activation_energy_of_permeation_eV": {"r²SCAN": 1.88, "PBEsol": 1.7, "RPBE": 2.02}, "activation_energy_of_diffusion_eV": {"r²SCAN": 1.41, "PBEsol": 1.44, "RPBE": 1.53}, "r²SCAN": {"lowest_site": {"neighbours_Å": "Ti 2.34, N 2.52", "charge_e": -0.05, "cell's_moment_μB": {"with_the_guest": 0.0, "glass_alone": 0.0}, "wavenumbers_per_cm": "65, 208, 385", "partial_volume_Å³": 2.5, "estimated_change_at_a_relaxed_volume_eV": 0.0, "host's_largest_move_Å": "Si 1.61", "without_the_guest": "the glass relaxes to another state, at +0.06 eV on the searches' settings", "atoms_near": "Ti -0.17 -2.03 -1.16; N 1.82 -1.53 -0.82; N 1.08 -0.33 2.56; Si -2.43 0.97 1.14; N -0.38 -0.73 -2.74; Si -2.26 1.45 -1.17; Si -0.64 2.32 1.82; Ti 3.09 -0.16 -0.81; N 2.40 1.82 -1.17; N -0.04 -3.19 0.71; Si -2.52 -1.25 1.66; Ti 2.06 1.41 2.16"}, "highest_saddle": {"neighbours_Å": "Ti 1.96, N 2.17, N 2.25", "charge_e": -0.07, "cell's_moment_μB": {"with_the_guest": 0.0, "glass_alone": 0.0}, "wavenumbers_per_cm": "490, 552, 621", "partial_volume_Å³": 4.2, "estimated_change_at_a_relaxed_volume_eV": -0.01, "host's_largest_move_Å": "Ti 0.69", "without_the_guest": "the glass relaxes back", "atoms_near": "Ti -1.56 1.16 -0.25; N -0.03 -1.45 1.61; N -0.54 1.69 1.39; Si 0.87 -0.26 -2.16; N 2.20 0.54 0.60; N -2.22 -0.57 -0.50; N 0.57 -1.85 -1.52; Ti 1.90 -0.85 1.98; Ti -2.05 -1.74 1.05; Ti 0.48 -2.82 0.35; Ti 1.47 1.88 1.76; Ti -0.82 -0.05 2.90; Ti 2.42 1.78 -1.01; Ti -1.67 -2.08 -1.74"}, "total_energies_over_the_lowest_site's_on_the_searches'_settings_eV": {"an_even_sample_of_the_places": [["7 N, 1 Si, 6 Ti", 0.36], ["3 N, 3 Ti", 0.68], ["1 N, 2 Si, 2 Ti", 0.98], ["4 Ti", 1.27], ["3 N, 2 Ti", 1.32], ["3 N, 3 Ti", 2.12], ["4 N, 4 Ti", 2.22], ["4 N, 1 Si, 2 Ti", 2.37], ["2 N, 4 Ti", 3.39], ["1 Ti", 3.4]], "one_period_of_the_chain": [{"from": "1 Ti", "site_eV": 1.19, "jump_Å": 0.6, "through": "1 Ti", "converged_saddle_eV": 1.5}, {"from": "4 N, 1 Si, 9 Ti", "site_eV": 0.88, "jump_Å": 3.1, "through": "3 N, 1 Si, 4 Ti", "top_eV": 0.98}, {"from": "1 N, 2 Ti", "site_eV": 0.47, "jump_Å": 0.2, "through": "3 N, 2 Ti", "top_eV": 1.8}, {"from": "4 N, 3 Ti", "site_eV": 0.64, "jump_Å": 0.1, "through": "3 N, 2 Ti", "top_eV": 0.99}, {"from": "3 N, 2 Ti", "site_eV": 0.45, "jump_Å": 0.2, "saddle": "none on the potential"}, {"from": "5 N, 1 Si, 3 Ti", "site_eV": 0.6, "jump_Å": 3.5, "through": "1 Ti", "top_eV": 1.12}, {"from": "2 N, 2 Si, 3 Ti", "site_eV": 0.11, "jump_Å": 1.6, "through": "3 N, 2 Si, 4 Ti", "rough_path's_top_eV": 0.51}, {"from": "1 N, 1 Ti", "site_eV": 0.15, "jump_Å": 3.2, "through": "1 N, 2 Si, 2 Ti", "converged_saddle_eV": 1.34}, {"from": "3 N, 2 Si, 2 Ti", "site_eV": 1.06, "jump_Å": 0.4, "through": "3 N, 2 Si, 2 Ti", "top_eV": 1.62}, {"from": "3 N, 2 Ti", "site_eV": 1.51, "jump_Å": 2.4, "through": "2 N, 3 Ti", "converged_saddle_eV": 1.39}, {"from": "3 N, 1 Si, 5 Ti", "site_eV": 1.32, "jump_Å": 1.1, "through": "4 N, 1 Si, 6 Ti", "top_eV": 1.4}]}}}, "cell 3": {"search": "On the potential, 220 starts, 100 shakes of the lower sites and 142 rough paths gave sites at 35 places over 1 Å apart, and 36 saddles. No saddles were found to join 3 of the paths that were refined, which count by their highest points. In its further search for the lowest site, 1587 starts had the guest in a host atom's place, and that atom in a hole beside it.", "solution_energy_eV": {"r²SCAN": 0.48, "PBEsol": 0.43, "RPBE": 0.61}, "activation_energy_of_permeation_eV": {"r²SCAN": 2.99, "PBEsol": 2.75, "RPBE": 3.0}, "activation_energy_of_diffusion_eV": {"r²SCAN": 2.51, "PBEsol": 2.32, "RPBE": 2.39}, "r²SCAN": {"lowest_site": {"neighbours_Å": "Ti 2.34, N 2.48, N 2.56, N 2.57, Ti 2.57, N 2.69", "charge_e": -0.05, "cell's_moment_μB": {"with_the_guest": 0.0, "glass_alone": 0.0}, "wavenumbers_per_cm": "262, 348, 370", "partial_volume_Å³": 2.1, "estimated_change_at_a_relaxed_volume_eV": 0.0, "host's_largest_move_Å": "N 0.15", "without_the_guest": "the glass relaxes back", "atoms_near": "Ti -2.25 -0.51 -0.36; N 0.47 -1.07 2.19; N 2.35 0.27 -0.97; N -2.20 1.33 0.04; Ti 0.82 -1.30 -2.07; N -1.33 -1.04 -2.10; N 0.67 1.85 1.87; N 0.59 -2.70 -0.56; N -0.40 2.32 -1.70; Si 0.36 0.49 2.86; Ti 1.49 1.77 -2.05; Ti 0.41 -2.76 1.36; Ti -1.54 2.03 1.82; N -2.48 -1.41 1.30; Ti 2.58 1.71 0.74"}, "highest_saddle": {"neighbours_Å": "Ti 1.88, Ti 1.96, Ti 2.07", "charge_e": -0.12, "cell's_moment_μB": {"with_the_guest": 0.0, "glass_alone": 0.0}, "wavenumbers_per_cm": "473, 569, 673", "partial_volume_Å³": 6.6, "estimated_change_at_a_relaxed_volume_eV": -0.03, "host's_largest_move_Å": "Si 0.44", "without_the_guest": "the glass relaxes back", "atoms_near": "Ti 1.47 -0.25 -1.15; Ti -0.86 -1.65 0.64; Ti 0.19 1.79 1.02; N 1.42 -1.76 0.48; N 0.10 0.34 2.31; Si -2.02 1.10 -0.38; N 2.07 1.19 0.36; Si -0.99 -1.04 -2.13; Ti 1.95 -0.34 1.93; N -1.88 2.14 1.10; Ti -0.57 2.02 -2.36; Ti 0.91 -3.05 -1.05"}, "total_energies_over_the_lowest_site's_on_the_searches'_settings_eV": {"an_even_sample_of_the_places": [["2 Ti", 0.22], ["2 N, 1 Si, 8 Ti", 0.57], ["4 N, 3 Ti", 1.47], ["2 N, 1 Si, 2 Ti", 1.13], ["3 Ti", 1.47], ["1 N, 2 Ti", 1.78], ["1 N, 2 Ti", 1.98], ["1 N, 3 Ti", 2.58], ["1 N, 2 Ti", 2.9], ["1 N, 3 Ti", 3.49]], "one_period_of_the_chain": [{"from": "3 Ti", "site_eV": 2.33, "jump_Å": 0.2, "through": "3 Ti", "converged_saddle_eV": 2.48}, {"from": "3 Ti", "site_eV": 2.4, "jump_Å": 2.7, "through": "3 Ti", "top_eV": 2.62}, {"from": "1 N, 1 Si, 2 Ti", "site_eV": 1.92, "jump_Å": 0.6, "saddle": "none on the potential"}, {"from": "1 Ti", "site_eV": 1.4, "jump_Å": 3.5, "through": "2 Ti", "top_eV": 2.46}, {"from": "1 N, 2 Ti", "site_eV": 0.85, "jump_Å": 0.1, "through": "2 Ti", "top_eV": 1.02}, {"from": "2 Ti", "site_eV": 0.22, "jump_Å": 3.2, "through": "3 N, 3 Ti", "top_eV": 1.3}, {"from": "2 Ti", "site_eV": 1.29, "jump_Å": 2.1, "through": "2 Ti", "top_eV": 1.78}, {"from": "1 N, 1 Si, 3 Ti", "site_eV": 1.64, "jump_Å": 3.6, "through": "1 N, 1 Ti", "top_eV": 2.4}, {"from": "3 N, 2 Ti", "site_eV": 0.7, "jump_Å": 2.9, "through": "3 N, 1 Si, 2 Ti", "top_eV": 1.03}, {"from": "3 N, 1 Ti", "site_eV": 0.57, "jump_Å": 0.0, "through": "2 N, 1 Ti", "top_eV": 0.64}, {"from": "2 N, 1 Ti", "site_eV": 0.7, "jump_Å": 2.9, "through": "2 N, 2 Ti", "rough_path's_top_eV": 1.1}, {"from": "2 N, 2 Ti", "site_eV": 1.05, "jump_Å": 2.7, "through": "1 N, 3 Ti", "top_eV": 2.28}]}}}}, "doubts": ["Some of these results are doubtful; see the notes after them."], "notes_on_the_results": {"doubts": ["In cell 1, the guest at another site set off a fall of the glass's own, of 0.55 eV in r²SCAN on the searches' settings, so this cell isn't fully settled. Counted from that lower glass, the site was less deep. That glass's own saddles weren't calculated, so the activation energies are unsure by about as much as the fall.", "In cell 2, the guest at another site set off a fall of the glass's own, of 0.23 eV in r²SCAN on the searches' settings, so this cell isn't fully settled. Counted from that lower glass, the site was less deep. That glass's own saddles weren't calculated, so the activation energies are unsure by about as much as the fall.", "In cell 2, at the lowest site one of the host's Si atoms has moved 1.6 Å, to another place. The search can miss lower sites of that sort, and the way to this one wasn't calculated.", "In cell 2, the motion across the highest saddle is chiefly that of the host's atoms, so the guest's own vibrations give a poor prefactor.", "In cell 3, the motion across the highest saddle is chiefly that of the host's atoms, so the guest's own vibrations give a poor prefactor."]}, "run_times": ["r²SCAN relaxation of the glass alone, in VASP, 3 runs (120 atoms): 593 to 1,200 s each on 16 vCPUs (AMD EPYC, Intel Xeon).", "a map of the guest's sites and hops on the learned potential PET-MAD-S 1.6, 3 runs (121 atoms): 3,157 to 3,811 s each on 32 vCPUs (AMD EPYC, Intel Xeon).", "r²SCAN single points, relaxations and vibrations at the guest's sites, in VASP, 8 runs (121 atoms): 561 to 3,296 s each on 32 vCPUs (AMD EPYC, Intel Xeon).", "final r²SCAN single point without spin, in VASP, 11 runs (120 to 121 atoms): 789 to 1,909 s each on 32 vCPUs (AMD EPYC, Intel Xeon).", "final r²SCAN single point with spin, in VASP, 4 runs (120 to 121 atoms): 2,055 to 3,114 s each on 32 vCPUs (AMD EPYC, Intel Xeon).", "r²SCAN single points with and without spin, in VASP, 8 runs (120 to 121 atoms): 502 to 1,059 s each on 16 vCPUs (AMD EPYC, Intel Xeon).", "final PBEsol single point without spin, in VASP, 11 runs (120 to 121 atoms): 274 to 570 s each on 32 vCPUs (AMD EPYC, Intel Xeon).", "final RPBE single point without spin, in VASP, 11 runs (120 to 121 atoms): 394 to 697 s each on 32 vCPUs (AMD EPYC, Intel Xeon).", "r²SCAN relaxation of the glass with its guest taken out, in VASP, 18 runs (120 atoms): 498 to 2,584 s each on 16 vCPUs (AMD EPYC, Intel Xeon).", "r²SCAN single points, saddles and vibrations along the guest's chains of hops, in VASP, 3 runs (121 atoms): 6,998 to 11,102 s each on 32 vCPUs (AMD EPYC, Intel Xeon).", "the guest in the host's atoms' places, on the learned potential PET-MAD-S 1.6, 3 runs (121 atoms): 2,545 to 3,302 s each on 32 vCPUs (AMD EPYC, Intel Xeon).", "r²SCAN single points of the guest's gas or crystal, in VASP (1 atoms): 38 s on 16 vCPUs (Intel Xeon).", "PBEsol single points of the guest's gas or crystal, in VASP (1 atoms): 30 s on 16 vCPUs (AMD EPYC).", "RPBE single points of the guest's gas or crystal, in VASP (1 atoms): 28 s on 16 vCPUs (AMD EPYC)."]}